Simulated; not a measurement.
{"property": "capture of carriers at a defect's level", "host": "bixbyite In₂O₃", "formula": "In2O3", "space_group": "Ia-3", "defect": "Fe on a site of In", "symbol": "Fe_In", "level": "(+1/0)", "lies_on": "site 2 of In's 2 kinds (6 O at a mean 2.19 Å in the crystal)", "series": ["Capture at the levels of Fe_In in bixbyite In₂O₃", "Capture at the (+1/0) level of Fe_In in bixbyite In₂O₃, alone and with a neighbouring defect", "Capture at the (+1/0) level of defects on a site of In in bixbyite In₂O₃", "Capture at the (+1/0) level of Fe on a cation's site, in several hosts"], "method": "Every value is calculated by DFT, and not measured, in our plane-wave PAW DFT code. Each is under its method's name: the screened hybrid HSE06; DD-r²SCAN, which is r²SCAN with a share of 1/ε∞ = 0.232 of unscreened exact exchange; the middle-range hybrid HISS; or plain r²SCAN, whose gap is too narrow. The cell has 160 sites, on r²SCAN's lattice, with one mean-value k-point and smooth cutoffs centred on 510 eV (HSE06 and HISS) and 540 eV (DD-r²SCAN and r²SCAN). Each charge's start came from a search of many sites, shapes and spins in r²SCAN and HSE06. HSE06 relaxed those starts. To find two states that a downhill path joins, one charge's structure is then given the other charge and relaxed. Each method relaxed both states at those spins, and followed each along the line through the minima, with closed shells kept unpolarised. Lower electronic states were searched for at both minima's structures, and not at the other points. The points take a looser SCF tolerance than the default, which moved a test's energy by under 0.2 meV. Where the carrier leaves its orbital on the defect, the difference of the two curves is extended as a straight line. Levels have Kumagai and Oba's correction (Phys. Rev. B 89, 195205), and count from that method's own band edges. The ions beyond the cell are added, as a second vibration that a point charge displaces, to the relaxation energies, Huang–Rhys factors, light, barriers and cross-sections. Cross-sections follow Alkauskas, Yan and Van de Walle (Phys. Rev. B 90, 075202), on each method's anharmonic curves. All take HSE06's electron–phonon coupling with the bands within 26 meV of the edge, uncorrected for the cell's charge, and a point charge's Sommerfeld factor at HSE06's harmonic mean mass. That analysis is by our own code. There is no spin–orbit coupling, dispersion term, vibrational entropy or narrowing of the gap by vibrations.", "lab_check": {"result": "This kind missed most of the marks that were set before it was compared with measurements. Only its levels passed. The figures are HSE06's, mostly for Si, Ge and GaN, and no gate oxide or silicon nitride was checked.", "levels": "Passed in HSE06 and DD-r²SCAN, and missed in the other two. 55 of 57 were found, and missed by 0.13 eV on average (10% of the gap), and by up to 0.67. DD-r²SCAN's missed by 0.13, HISS's by 0.18 and r²SCAN's by 0.28. Differences within a host missed by 0.14 eV, which is 90% of their mean size, though those over 0.2 eV had the right sign in 93% of pairs. The only three in oxides (Ga₂O₃ and ZnO) were all about 0.4 eV too shallow (34 to 71% of their depth). HSE06's gaps of GaN and AlN are 8% too narrow, and the other hybrids' 5 to 16% too wide. Oxides' gaps may be further off.", "relaxation_energies": "Missed. 20 were too large by 0.17 eV on average (53% of the measured mean), as an offset and not a factor, and the other hybrids' were larger still. In GaN about 0.07 eV of that comes from how the measured ones are defined. Changes within a host were good to 28%, and those over 0.1 eV had the right sign in 96% of pairs. Ten phonon energies were 37% too low, largely as they leave out the ions beyond the cell.", "light": "Missed. All 16 energies were too low, by 0.45 eV on average (17%; DD-r²SCAN's missed by 12% and HISS's by 11%) and by up to 1.3 in ZnO, though changes over 0.2 eV within a host all had the right sign. Ten widths in GaN were within 11% on average, but their order was unreliable.", "cross_sections": "Missed badly. 30 of 44 got a value. The 16 that release under three times their relaxation energy were off by a median factor of 10, and by up to 10⁵. The other 14 were off by a median factor of about 6,000, and by up to 10¹⁰ or more, nearly all too low, as were all 7 at attractive centres.", "barriers": "Missed. The cross-sections' own had a value for only 11, which missed by 0.02 eV on average, or as much as their size. Of the 16 classical barriers on the curves, 8 were under 0.1 eV, and the rest were 0.12 to 2.3 eV. So a high barrier or a small cross-section here doesn't show that the real capture is slow."}, "known_error": "A random sample, of 69 levels of 25 defects, was repeated in HSE06 in a cell about twice as large, at one k-point. In gaps over 2 eV the levels moved by 0.3% of the gap on average, the relaxation energies by 1.5% of their mean and the barriers by 5% of theirs. In narrower gaps those were 1.3%, 7% and 27%, the last mostly in a few cases. Cross-sections typically moved under twofold, but at worst by over 10⁵ (in Ge). By the later, fuller set of those repeats, about one in nine distances between the minima, and one in seven Huang–Rhys factors, moved by 10% or more. Searching 26 crossings in all coordinates changed their barriers by about 20% of their mean, and lowered 5 by over 0.1 eV. In a small cell, VASP's HSE06 repeated 172 sums of the two relaxation energies to 0.3% of their mean in the wider gaps, and to 0.5% in the narrower. In one more it ended in another electronic state, and was 55% higher. A barrier that rests on an extended curve is rough. Searching 47 defects again, with three times the random moves, found a state that was over 0.1 eV lower at 5 of their 154 stable charges (3%), all in oxides.", "definitions": "Q is the mass-weighted distance along the straight line from the higher charge's minimum (x = 0) to the lower's (x = 1). A charge's relaxation energy is its energy at the other's structure above its own minimum. Its phonon energy is from the cell's curvature along Q about that minimum, and its Huang–Rhys factor counts the phonons in its relaxation. A barrier on the curves is the least classical energy at which the two states meet, with the carrier at its band's edge. Tunnelling or a crossing off the line can make a real activation energy far lower, and a repulsive centre's field adds to it. Marcus's is (released − λ)²/4λ, for the mean relaxation energy λ, where the two are within twofold. A capture is inverted if it releases more than the final charge's relaxation energy. Light's energies are vertical ones, between the level and that band's edge. They're given where they lie in the gap and both charges keep the carrier on the defect, and don't show that it glows. A width is at half height, for a Gaussian. It takes one vibration along the line for all those in the cell, and so is narrower than they would give wherever soft and stiff ones both take part. A cross-section is for direct capture by many phonons alone, into one final structure, and is the coefficient over √(3kT/m), with the density-of-states mass. It leaves out capture through excited or hydrogen-like states, other vibrations, Auger capture and light, so a real one can be far larger. The carrier is taken to be in its band, though many oxides trap holes by themselves. A host's atom between the sites, with an empty site beside it, has sometimes just swung aside by about 1 Å, with its bonds whole. A small v is a vacancy.", "notes_with_values_in_HSE06_unless_they_name_another_method": ["In this host HSE06 traps a hole with no defect, about 0.12 eV from its band's edge. So a defect binds one only by as much as its level is deeper than that."], "band_gap_eV": {"HSE06": 2.6, "DD-r²SCAN": 3.52, "HISS": 3.55, "r²SCAN": 1.67}, "level_above_valence_band_eV": {"HSE06": 0.74, "DD-r²SCAN": 0.95, "HISS": 0.8, "r²SCAN": 0.68}, "distance_between_the_minima_u½Å": {"HSE06": 2.21, "DD-r²SCAN": 2.12, "HISS": 2.3, "r²SCAN": 2.1}, "longest_move_of_an_atom_Å": {"HSE06": 0.15, "DD-r²SCAN": 0.14, "HISS": 0.15, "r²SCAN": 0.16}, "part_of_each_relaxation_energy_from_ions_beyond_the_cell_eV": 0.22, "states": [{"charge": 1, "net_spin_μB": 4, "structure_in_HSE06": "One Fe lies on a 6-fold site of In, with 6 O at 1.86 to 2.15 Å.", "relaxation_is_a_rough_one_from_an_extended_curve_in": "r²SCAN", "relaxation_energy_eV": {"HSE06": 0.79, "DD-r²SCAN": 0.76, "HISS": 0.85, "r²SCAN": 0.76}, "phonon_energy_meV": {"HSE06": 35, "DD-r²SCAN": 34, "HISS": 35, "r²SCAN": 35}, "Huang_Rhys_factor": {"HSE06": 19.0, "DD-r²SCAN": 19.0, "HISS": 21.0, "r²SCAN": 18.0}}, {"charge": 0, "net_spin_μB": 5, "structure_in_HSE06": "One Fe lies on a 6-fold site of In, with 6 O at 2.02 to 2.16 Å.", "relaxation_energy_eV": {"HSE06": 1.08, "DD-r²SCAN": 1.03, "HISS": 1.18, "r²SCAN": 0.97}, "phonon_energy_meV": {"HSE06": 37, "DD-r²SCAN": 37, "HISS": 37, "r²SCAN": 36}, "Huang_Rhys_factor": {"HSE06": 27.0, "DD-r²SCAN": 25.0, "HISS": 29.0, "r²SCAN": 24.0}}], "electron_capture": {"reaction": "Fe_In(+1) + e⁻ → Fe_In(0)", "centre": "attractive", "energy_released_eV": {"HSE06": 1.86, "DD-r²SCAN": 2.57, "HISS": 2.74, "r²SCAN": 0.99}, "barrier_on_the_curves_eV": {"r²SCAN": 0.0}, "Marcus's_barrier_eV": {"HSE06": 0.23, "DD-r²SCAN": 0.79, "HISS": 0.73, "r²SCAN": 0.0}, "emitted_light_eV": {"HSE06": 0.78, "DD-r²SCAN": 1.54, "HISS": 1.56}, "its_width_at_0_K_eV": {"HSE06": 0.56, "DD-r²SCAN": 0.55, "HISS": 0.59}, "absorbed_light_that_frees_the_carrier_eV": {"DD-r²SCAN": 3.33}, "doubts_on_the_cross_section": "The coupling along the line is very weak, as it is where symmetry forbids it, so other vibrations, or a band just past the edge, may carry the capture. An attractive centre often captures much faster through its hydrogen-like states.", "direct_multiphonon_cross_section_at_300_K_cm²": {"HSE06": 1e-20, "DD-r²SCAN": 6e-24, "HISS": 1.7e-23, "r²SCAN": 1.6e-19}, "its_range_among_the_hybrids_in_decades": 3.2, "in_HSE06": {"coupling_eV_per_u½Å": 0.0001, "coupling_taken_at": "Fe_In(0)", "Sommerfeld_factor_at_300_K": 7.3, "coefficient_at_300_K_cm³_per_s": 2.6e-13, "cross_section_cm²": {"150 K": 8.5e-21, "450 K": 1.3e-20}, "its_activation_energy_near_300_K_eV": 0.02}}, "hole_capture": {"reaction": "Fe_In(0) + h⁺ → Fe_In(+1)", "centre": "neutral", "energy_released_eV": {"HSE06": 0.74, "DD-r²SCAN": 0.95, "HISS": 0.8, "r²SCAN": 0.68}, "barrier_rests_on_an_extended_curve_in": "DD-r²SCAN and r²SCAN", "barrier_on_the_curves_eV": {"HSE06": 0.0, "DD-r²SCAN": 0.02, "HISS": 0.0, "r²SCAN": 0.0}, "Marcus's_barrier_eV": {"HSE06": 0.01, "DD-r²SCAN": 0.0, "HISS": 0.01, "r²SCAN": 0.01}, "emitted_light_eV": {"DD-r²SCAN": 0.19}, "absorbed_light_that_frees_the_carrier_eV": {"HSE06": 1.82, "DD-r²SCAN": 1.98, "HISS": 1.99, "r²SCAN": 1.65}, "direct_multiphonon_cross_section_at_300_K_cm²": {"HSE06": 3.7e-15, "DD-r²SCAN": 2.5e-15, "HISS": 3.8e-15, "r²SCAN": 2.9e-15}, "its_range_among_the_hybrids_in_decades": 0.2, "in_HSE06": {"coupling_eV_per_u½Å": 0.01, "coupling_taken_at": "Fe_In(+1)", "Sommerfeld_factor_at_300_K": 1.0, "coefficient_at_300_K_cm³_per_s": 1.9e-08, "cross_section_cm²": {"150 K": 5.9e-15, "450 K": 2.6e-15}, "its_activation_energy_near_300_K_eV": -0.02}}, "agreement_between_methods": {"the_level_lies": {"in the gap's lower half": "HSE06, DD-r²SCAN, HISS and r²SCAN"}, "the_lower_barrier_on_the_curves_is": {"the hole's": "HSE06, DD-r²SCAN and HISS", "neither, within 0.05 eV or both too high": "r²SCAN"}, "the_electron's_capture_is": {"inverted": "HSE06, DD-r²SCAN, HISS and r²SCAN"}, "the_hole's_capture_is": {"not inverted": "HSE06, HISS and r²SCAN", "inverted": "DD-r²SCAN"}, "range_of_λ_among_the_hybrids_as_percent_of_its_mean": 13}, "atoms_in_HSE06": {"orbital_that_takes_the_carrier": "By Löwdin's projections at x = 0.5 and one k-point, which can make like atoms differ, it has 20% on O1 (mostly p), 20% on O2 (mostly p), 19% on Fe1 (mostly d), 12% on O3 (mostly p) and 12% on O4 (mostly p), and 2% on the half of the atoms that is furthest from the defect.", "bonds_and_near_distances_that_change_most_Å_from_+1_to_0": ["O1–Fe1 1.859 → 2.023", "O2–Fe1 1.859 → 2.023", "O1–In2 2.394 → 2.243", "In1–O2 2.393 → 2.244", "O3–Fe1 2.026 → 2.156", "O4–Fe1 2.026 → 2.156"], "columns": "atom | place at x = 0, in Å from the defect's middle | move to x = 1, in Å | moments at x = 0 and 1, in μB | Bader charges likewise", "nearest_atoms": ["Fe1 | 0.00 0.00 0.00 | -0.04 0.00 0.00 | 3.67 4.25 | 1.98 1.94", "O1 | 1.34 -0.83 0.98 | 0.09 -0.08 0.07 | 0.00 0.12 | -1.17 -1.31", "O2 | 1.34 0.83 -0.98 | 0.09 0.08 -0.07 | 0.00 0.12 | -1.17 -1.31", "O3 | -1.18 1.26 -1.07 | -0.06 0.11 -0.09 | -0.01 0.08 | -1.24 -1.31", "O4 | -1.18 -1.26 1.07 | -0.06 -0.11 0.09 | -0.01 0.08 | -1.24 -1.31", "O5 | -0.75 -1.32 -1.53 | 0.01 0.03 0.04 | 0.12 0.10 | -1.28 -1.31", "O6 | -0.75 1.32 1.53 | 0.01 -0.03 -0.04 | 0.12 0.10 | -1.28 -1.31", "In1 | 2.85 2.56 -0.31 | -0.03 -0.04 -0.03 | 0.00 0.01 | 1.97 1.97", "In2 | 2.85 -2.56 0.31 | -0.03 0.04 0.03 | 0.00 0.01 | 1.97 1.97"]}, "curves_in_HSE06": {"columns": "x | Q in u½Å | the cell's energy in eV above its own minimum, of Fe_In(+1) | of Fe_In(0). Brackets mark a point that the curve leaves out, as one charge's electrons are changing their state there or before it, and a dash one that wasn't obtained.", "points": ["-1.59 | -3.50 | 2.645 | –", "-1.23 | -2.72 | 1.439 | –", "-0.86 | -1.90 | 0.637 | (2.957)", "-0.47 | -1.03 | 0.169 | 1.946", "0.00 | 0.00 | 0.000 | 0.855", "0.25 | 0.55 | 0.041 | 0.468", "0.50 | 1.10 | 0.157 | 0.203", "0.75 | 1.66 | 0.335 | 0.050", "1.00 | 2.21 | 0.564 | 0.000", "1.42 | 3.13 | (0.932) | 0.133", "1.89 | 4.18 | – | 0.594", "2.38 | 5.25 | – | 1.401", "2.88 | 6.36 | – | 2.610"]}, "host_crystal": {"primitive_cell_Å": ["5.0785 5.0785 5.0785", "5.0785 -5.0785 -5.0785", "-5.0785 5.0785 -5.0785"], "supercell_matrix": [[-1, 1, 0], [-1, -1, -2], [-1, -2, -1]], "nearest_image_Å": 14.4, "means_over_directions_in_r²SCAN": {"optical_permittivity": 4.31, "static_permittivity": 10.5, "mean_longitudinal_optical_phonon_meV": 70}, "masses_of_one_band_and_valley_in_HSE06": {"electron": {"density_of_states": 0.22, "harmonic_mean": 0.22}, "hole": {"density_of_states": 5.0, "harmonic_mean": 4.4}}}, "run_times": ["HSE06 relaxation and search for lower electronic states in our DFT code (160 atoms): 45 s on one H100.", "HSE06 relaxation and search for lower electronic states in our DFT code, 2 runs (160 atoms): 31 to 33 s each on one H200.", "HSE06 in our DFT code: both charges' relaxations, the points of both curves, and the searches for lower electronic states (160 atoms): 225 s on one H200.", "HSE06 relaxation of the perfect supercell, and band edges in the primitive cell, in our DFT code (160 atoms): 18 s on one H200.", "HSE06 electron–phonon couplings with the band edges in our DFT code (160 atoms): 257 s on one H200.", "DD-r²SCAN in our DFT code: both charges' relaxations, the points of both curves, and the searches for lower electronic states (160 atoms): 336 s on one H200.", "DD-r²SCAN relaxation of the perfect supercell, and band edges in the primitive cell, in our DFT code (160 atoms): 17 s on one H100.", "HISS in our DFT code: both charges' relaxations, the points of both curves, and the searches for lower electronic states (160 atoms): 283 s on one H200.", "HISS relaxation of the perfect supercell, and band edges in the primitive cell, in our DFT code (160 atoms): 38 s on one H200.", "r²SCAN in our DFT code: both charges' relaxations, the points of both curves, and the searches for lower electronic states (160 atoms): 1,105 s on 32 vCPUs (Intel Xeon).", "r²SCAN relaxation of the perfect supercell, and band edges in the primitive cell, in our DFT code (160 atoms): 28 s on 32 vCPUs (AMD EPYC)."]}